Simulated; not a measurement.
{"material": "amorphous La₄₂Zr₃₉Hf₁₉ oxide", "family": "amorphous high-κ oxides", "design": {"base": "La", "second": "Hf", "second_percent": 19, "third": "Zr", "third_percent": 39, "fourth": null, "fourth_percent": 0, "nitrogen": 0}, "nominal_atomic_percent": {"Hf": 6.81, "La": 15.05, "O": 64.16, "Zr": 13.98}, "method": "One cell of this glass, which learned potentials quenched from the melt and DFT then relaxed. One cell's values scatter about the glass's. Springs kept the hot anions from pairing. So fast a quench leaves more disorder than a real glass has, and the composition may really crystallise or unmix. VASP then calculated the cells in r²SCAN+rVV10 at one k-point, without spin. A cell counts as relaxed if no force is over 0.15 eV/Å. A learned potential proposes how the ions follow a strain or a field, and directions in which it slides are pinned. That can leave one cell's modulus a fifth too high. The moduli are Voigt's averages, an upper bound. Neighbours are counted within 1.32 times the cation's usual distance to its three nearest anions, and their means are over the cations. The mean bond length averages each kind of bond's median. The formation energy is from the elements' crystals and molecules, whose runs had their own cutoff and k-meshes, with no correction. The electrons' responses are plain r²SCAN's. The spectrum is of independent electrons on a finer mesh, with the empty bands raised by HSE06's shift. Tauc's line is fitted where α is 30,000 to 200,000 per cm, and no gap is given where it ends well below the cells' lowest transitions. The index is at 633 nm, from ε∞ in a finite field, with that spectrum's dispersion.", "check_against_measurements": {"summary": "Against measurements on dense films and bulk glasses of oxides and oxynitrides, this method's mean error, and its root-mean-square error in a change, were: density 1% low and 5% (45 cases); Young's modulus 18% low and 21% (29 cases); index 1% high and 3% (34 cases); dielectric constant κ 3% low and 37% (76 cases); Tauc gap 13% low and 23% (31 cases, and 1 with no value). Over amorphous materials of all sorts, they were 1% high and 2% for 50 bond lengths, and 1% high and 13% for 53 coordination numbers. No formation energy or thermal conductivity was compared.", "properties": {"density": {"bar": "met", "least_change_taken_as_resolved": "12%"}, "Young's modulus": {"bar": "missed, with an error in a change of 21% (23% among films), against a bar of 11% and 64% for predicting no change", "least_change_taken_as_resolved": "26%"}, "refractive index": {"bar": "missed, with an error in a change of 4.1% among films, against a bar of 3.5% and 19% for predicting no change", "least_change_taken_as_resolved": "7%"}, "dielectric constant κ": {"bar": "missed, with an error in a change of 37% (45% among films), against a bar of 15% and 90% for predicting no change", "least_change_taken_as_resolved": "57%"}, "Tauc gap": {"bar": "missed, with an error in a change of 23%, against a bar of 9% and 39% for predicting no change", "least_change_taken_as_resolved": "26%"}, "mean bond length": {"bar": "missed, with an error in a change of 2.7% among films, against a bar of 2% and 22% for predicting no change", "least_change_taken_as_resolved": "4%"}, "mean coordination number": {"bar": "missed, with an error in a change of 13% (15% among films), against a bar of 10% and 69% for predicting no change", "least_change_taken_as_resolved": "17%"}}}, "known_limit": "In the comparison with measurements, five of nine films with much La or Zr had a calculated κ of 1.6 to 1.8 times the measured one, though two of LaLuO₃ had a third too little. So a rise in κ that comes from adding either may not be real.", "atoms_in_the_cell": {"Hf": 7, "La": 14, "O": 63, "Zr": 14}, "density_g_per_cm3": 6.243, "youngs_modulus_gpa": 101.059, "mean_coordination": 6.2, "mean_bond_length_angstrom": 2.262, "formation_energy_ev_per_atom": -3.7, "bulk_modulus_gpa": 103.796, "shear_modulus_gpa": 37.772, "failures": [], "structure_from_the_learned_potential": {"cubic_cell_side_angstrom": 11.347, "positions_angstrom": {"Hf": [[1.926, 7.789, 7.555], [10.861, 10.625, 7.719], [4.607, 5.848, 1.554], [9.86, 2.06, 1.427], [3.7, 9.076, 1.399], [9.186, 8.985, 2.554], [6.625, 2.833, 3.054]], "La": [[6.09, 2.286, 6.572], [1.137, 4.007, 1.284], [0.746, 10.737, 2.808], [7.17, 10.237, 5.01], [5.027, 2.992, 10.708], [1.325, 6.824, 3.284], [0.64, 7.956, 10.99], [8.151, 5.327, 0.348], [0.352, 4.339, 5.816], [2.912, 11.039, 10.142], [2.418, 0.412, 6.566], [6.424, 11.316, 1.067], [8.21, 7.927, 8.436], [7.384, 6.402, 3.769]], "O": [[6.288, 0.837, 3.484], [8.55, 2.212, 2.964], [5.476, 5.985, 11.074], [7.947, 3.29, 7.629], [0.301, 1.808, 0.133], [9.859, 3.171, 5.495], [5.734, 7.687, 8.689], [4.858, 9.99, 4.422], [0.821, 4.416, 10.49], [8.048, 0.916, 5.643], [3.552, 7.736, 6.266], [4.077, 10.755, 8.219], [1.62, 4.443, 3.794], [3.51, 6.088, 8.422], [10.277, 9.696, 0.936], [9.404, 6.388, 10.033], [3.525, 4.252, 1.164], [4.517, 0.839, 5.811], [3.197, 7.17, 0.575], [4.963, 3.369, 8.356], [7.092, 4.018, 4.826], [0.648, 6.855, 8.8], [10.04, 5.507, 7.294], [1.235, 9.591, 7.122], [9.747, 10.818, 3.61], [2.292, 0.317, 4.222], [6.161, 2.27, 1.236], [4.155, 10.999, 1.884], [5.043, 0.582, 10.526], [4.476, 4.893, 6.201], [9.797, 8.974, 6.932], [2.593, 8.493, 9.4], [9.603, 0.413, 8.916], [10.641, 9.416, 9.499], [0.834, 6.887, 5.858], [6.335, 4.883, 2.216], [5.927, 7.515, 5.238], [9.897, 3.952, 1.111], [2.751, 2.589, 9.508], [8.735, 0.984, 0.075], [11.074, 0.455, 6.082], [4.575, 2.749, 3.743], [9.545, 5.916, 4.808], [4.716, 9.245, 10.933], [7.436, 9.792, 2.429], [1.896, 9.752, 0.66], [3.767, 6.035, 3.624], [0.521, 6.331, 1.322], [7.602, 9.82, 10.189], [5.092, 7.833, 2.387], [11.173, 1.645, 2.893], [1.028, 0.537, 8.67], [8.591, 7.134, 1.921], [6.804, 1.034, 8.517], [2.612, 3.149, 6.122], [8.546, 8.362, 4.483], [6.957, 9.716, 7.386], [7.393, 3.452, 10.436], [7.277, 6.146, 7.006], [1.015, 3.987, 7.999], [10.142, 3.208, 9.274], [2.607, 8.782, 3.172], [11.057, 8.483, 3.684]], "Zr": [[10.28, 7.713, 5.42], [8.507, 4.592, 6.266], [5.968, 10.613, 8.868], [3.168, 4.046, 7.937], [4.239, 8.143, 4.338], [4.267, 7.392, 10.06], [0.687, 2.419, 9.589], [5.264, 6.623, 6.975], [4.281, 0.536, 3.801], [3.502, 4.194, 4.523], [8.364, 2.196, 9.272], [9.395, 10.544, 10.601], [10.839, 5.238, 9.135], [9.726, 1.249, 4.669]]}}, "structure_relaxed_by_dft": {"cubic_cell_side_angstrom": 11.338, "positions_angstrom": {"Hf": [[1.935, 7.791, 7.555], [10.851, 10.613, 7.706], [4.597, 5.85, 1.561], [9.84, 2.047, 1.427], [3.702, 9.069, 1.409], [9.174, 8.961, 2.551], [6.62, 2.828, 3.051]], "La": [[6.083, 2.267, 6.559], [1.124, 3.987, 1.282], [0.745, 10.711, 2.811], [7.17, 10.219, 5.008], [5.013, 3.008, 10.695], [1.331, 6.82, 3.281], [0.643, 7.944, 10.975], [8.131, 5.335, 0.342], [0.354, 4.346, 5.802], [2.899, 11.04, 10.146], [2.411, 0.415, 6.556], [6.417, 11.311, 1.045], [8.227, 7.929, 8.433], [7.376, 6.388, 3.782]], "O": [[6.3, 0.836, 3.478], [8.546, 2.212, 2.971], [5.462, 5.955, 11.068], [7.942, 3.275, 7.609], [0.289, 1.791, 0.128], [9.858, 3.171, 5.494], [5.741, 7.703, 8.694], [4.873, 9.976, 4.386], [0.805, 4.402, 10.474], [8.046, 0.913, 5.649], [3.564, 7.762, 6.285], [4.06, 10.732, 8.213], [1.612, 4.437, 3.781], [3.52, 6.09, 8.435], [10.277, 9.668, 0.935], [9.414, 6.413, 10.041], [3.515, 4.242, 1.198], [4.533, 0.797, 5.801], [3.197, 7.17, 0.583], [4.958, 3.368, 8.334], [7.079, 4.009, 4.829], [0.658, 6.847, 8.789], [10.011, 5.559, 7.287], [1.233, 9.585, 7.107], [9.717, 10.802, 3.613], [2.294, 0.334, 4.203], [6.158, 2.28, 1.229], [4.141, 11.003, 1.87], [5.028, 0.597, 10.504], [4.43, 4.917, 6.193], [9.78, 8.984, 6.908], [2.594, 8.494, 9.393], [9.628, 0.43, 8.927], [10.602, 9.388, 9.47], [0.847, 6.868, 5.85], [6.336, 4.882, 2.216], [5.93, 7.515, 5.242], [9.87, 3.939, 1.094], [2.737, 2.601, 9.501], [8.708, 0.975, 0.084], [11.071, 0.461, 6.078], [4.586, 2.734, 3.756], [9.554, 5.897, 4.789], [4.718, 9.246, 10.936], [7.437, 9.784, 2.399], [1.892, 9.746, 0.67], [3.766, 6.033, 3.629], [0.535, 6.317, 1.318], [7.599, 9.805, 10.189], [5.091, 7.818, 2.388], [11.17, 1.634, 2.879], [1.04, 0.528, 8.661], [8.571, 7.117, 1.926], [6.805, 1.022, 8.517], [2.613, 3.127, 6.117], [8.542, 8.344, 4.479], [6.95, 9.714, 7.377], [7.384, 3.46, 10.419], [7.272, 6.144, 6.997], [1.01, 3.993, 7.984], [10.129, 3.214, 9.241], [2.606, 8.78, 3.182], [11.05, 8.473, 3.687]], "Zr": [[10.274, 7.693, 5.423], [8.502, 4.589, 6.262], [5.948, 10.585, 8.866], [3.16, 4.051, 7.931], [4.238, 8.135, 4.35], [4.271, 7.394, 10.057], [0.667, 2.412, 9.571], [5.268, 6.624, 6.985], [4.286, 0.533, 3.788], [3.494, 4.179, 4.518], [8.351, 2.193, 9.256], [9.393, 10.53, 10.599], [10.826, 5.244, 9.128], [9.718, 1.252, 4.67]]}}, "run_times": ["melt and quench on the learned potential PET-MAD-S 1.6 (with VASP's single points, to correct its pressure), 6 runs (98 to 103 atoms): 4,876 to 12,892 s each on 4 vCPUs (AMD EPYC, Intel Xeon).", "r²SCAN+rVV10 relaxation in VASP, 6 runs (98 to 103 atoms): 380 to 9,905 s each on 16 vCPUs (AMD EPYC, Intel Xeon).", "r²SCAN response to a field in VASP, 4 runs (98 to 103 atoms): 3,313 to 6,340 s each on 16 vCPUs (AMD EPYC).", "r²SCAN+rVV10 force constants in VASP, 4 runs (98 to 103 atoms): 994 to 3,638 s each on 16 vCPUs (AMD EPYC, Intel Xeon).", "r²SCAN+rVV10 elastic constants in VASP, 6 runs (98 to 103 atoms): 1,100 to 2,341 s each on 16 vCPUs (AMD EPYC, Intel Xeon).", "HSE06 levels in VASP, 4 runs (98 to 103 atoms): 340 to 628 s each on 16 vCPUs (AMD EPYC, Intel Xeon).", "r²SCAN optical spectrum in VASP, 4 runs (98 to 103 atoms): 1,002 to 1,281 s each on 16 vCPUs (AMD EPYC, Intel Xeon)."]}